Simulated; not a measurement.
{"formula": "LuYS3", "space_group": "Cmcm", "property": "spin–orbit splittings at the band edges", "method": {"name": "r²SCAN with spin–orbit coupling", "program": "dft", "known_error": "In our tests on 11 semiconductors with no atom heavier than tellurium, r²SCAN's split-off energies were typically 5% under the measured ones (in Carrier and Wei, arXiv:cond-mat/0403409), while its gaps are usually too narrow, and its spin splittings have had only one test against measurement (Sakano et al., arXiv:1205.3005)."}, "notes": ["The bands, and so the gap, were made self-consistent with spin–orbit coupling, with no atom moved.", "The crystal has an inversion, which with time reversal keeps every level twofold, so no band's spins are split.", "Coordinates of k are in the reciprocal axes of the conventional cell."], "caution": "The crystal's structure or ground state is in some doubt; see the notes after the results.", "values": {"r²SCAN_gap_without_the_coupling_eV": 1.06, "r²SCAN_gap_with_the_coupling_eV": 1.06, "valence_top_at": "Γ", "conduction_bottom_at": "zone-boundary point k = (0, 1, 0)", "valence_spin_splitting_meV": 0, "valence_spin_splitting_coefficient_α_eV_Å": 0, "conduction_spin_splitting_meV": 0, "conduction_spin_splitting_coefficient_α_eV_Å": 0}, "structure": {"cell": {"a": 3.77, "b": 12.403, "c": 9.407}, "sites": [["Lu", "4a", 0, 0, 0], ["Y", "4c", 0, 0.2509, 0.25], ["S", "4c", 0, 0.9066, 0.25], ["S", "8f", 0, 0.3566, 0.5685]], "relaxed_in": "r²SCAN", "starting_structure": "a guess, made by putting other elements into another crystal's structure, and relaxing or resizing it with learned potentials"}, "ground_state": {"method": "r²SCAN", "program": "dft", "energy_above_hull_meV_per_atom": 12, "magnetic_order": "none"}, "notes_on_the_results": {"notes": ["Without the coupling, neither edge is a threefold level that lies clear of the other bands, so no split-off energy is given.", "The remaining notes are on the crystal's structure and ground state.", "Only estimates put some other structures of this formula higher, so one may still be lower. They rest partly on a stored DFT result in the DFT code's r²SCAN+rVV10, shifted by a fit to the scale of the DFT code's r²SCAN, and partly on a structure that a learned potential relaxed, and DFT didn't.", "At its size, the gap in r²SCAN is typically 20 to 40% too narrow, by our tests, and can be under half the real one."]}, "run_times": {"this_property": ["r²SCAN+SOC single point with band energies (10 atoms, 40 k-points, with a search for the band edges over many further k-points): 6 s on 16 vCPUs (AMD EPYC)."]}}